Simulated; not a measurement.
{"formula": "Hf2Co3Ru", "space_group": "P6_3/mmc", "property": "orbital make-up of the electronic states", "method": {"name": "r²SCAN, with Löwdin's projections of the states", "program": "our DFT code", "known_error": "In our tests on 61 crystals, our DFT code and VASP agreed within 0.05 eV on a centre and 1 point on a share nine times in ten, but another choice of orbitals often changes a share by 10 to 60% of itself, and typically moves a centre by 0.1 eV, or by 0.3 for an early metal's d and 0.7 for a metal's p."}, "notes": ["Our DFT code projects the states on free atoms' orbitals, made orthogonal by Löwdin's method, and our own script averages over energy, so counts and shares are approximate.", "A shell's centre is the mean energy of the middle 80% of its filled states, over all its element's atoms, and its marks are the means around their 10% and 90% points. Its count includes its share of the bonds, so a formally empty shell has one too.", "Energies are from the Fermi level, and states are counted down to −12 eV, or −17 for Hf 5d. A shell may have gaps between its marks, so its centre is a mean and needn't be a level. Weight in a distant band can pull a mark far out, and the centre too.", "Densities of states are of both spins, and are converged to about 5%, except beside narrow peaks and in dips. Those at the Fermi level are averaged over about 0.1 eV, so beside a steep edge they take in its tail.", "The rest of the states lies in shells that aren't named, such as most elements' outer s, or in no orbital, as between the atoms. Most metals' empty p shells aren't projected on, so their neighbours' counts and shares take in part of that weight.", "These states are calculated without spin–orbit coupling, which would split Hf 5d.", "The remaining notes are on the crystal's structure and ground state.", "r²SCAN puts the magnetic metals Cr, Fe and Co too low in energy beside many of their compounds, so one that has been made can seem unstable, most of all where that element is among its competing phases.", "r²SCAN can give a metal moments that are too large, or that the real one lacks, and can choose the wrong order."], "structure": {"cell": {"a": 4.818, "c": 8.524}, "sites": [["Hf", "4f", "1/3", "2/3", 0.0726], ["Co", "6h", 0.829, 0.658, 0.25], ["Ru", "2a", 0, 0, 0]], "relaxed_in": "r²SCAN", "starting_structure": "a calculated one from the Alexandria database"}, "values": {"filled_shells": {"Hf 5d": {"electrons_per_atom": 3.1, "centre_eV": -2.79, "lower_mark_eV": -5.0, "upper_mark_eV": -0.7}, "Co 3d": {"electrons_per_atom": 7.8, "centre_eV": -2.57, "lower_mark_eV": -4.4, "upper_mark_eV": -0.8}, "Ru 4d": {"electrons_per_atom": 7.4, "centre_eV": -2.87, "lower_mark_eV": -4.8, "upper_mark_eV": -0.8}}, "states_at_the_fermi_level_per_eV_per_atom": 0.7, "mean_states_per_eV_per_atom_in_ranges_from_the_fermi_level": {"−1.5 to 0 eV": 0.92, "−0.3 to 0 eV": 0.82, "0 to 0.3 eV": 0.76, "0 to 1.5 eV": 1.06}, "shares_at_the_fermi_level_percent": {"Co 3d": 55, "Hf 5d": 22, "Ru 4d": 13, "the rest": 10}, "states_at_the_fermi_level_per_eV_per_atom_of_its_element": {"Hf 5d": 0.47, "Co 3d": 0.77, "Ru 4d": 0.54}}, "ground_state": {"method": "r²SCAN", "program": "our DFT code", "energy_above_hull_meV_per_atom": 130, "magnetic_order": "antiferromagnetic"}, "notes_on_the_results": {"notes": ["Within 1.5 eV of the Fermi level the density of states, per eV and atom and averaged over about 0.1 eV, is highest (1.49) at +0.50 eV. Within 1.5 eV of the Fermi level it is lowest (0.66) at −1.00 eV."]}, "run_times": {"this_property": ["Our DFT code, r²SCAN single point with density of states (24 atoms, 243 k-points, 1,024-point k-mesh for the density of states, spin-polarised): 3.9 min on 16 vCPUs (Intel Xeon)."]}}